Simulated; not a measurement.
{"formula": "YCu8Zn3", "space_group": "P3m1", "property": "optical response and colour of a metal", "method": {"name": "r²SCAN", "program": "dft", "known_error": "In our tests on 21 metals, its reflectance near 633 nm missed the measured one by 4 percentage points in the median, but by 19 to 28 in copper, TiN and AuAl₂, and in an earlier test by 38 in VN."}, "notes": ["The spectrum is that of independent particles, without local fields or spin–orbit coupling. The free electrons' damping isn't calculated, but taken as 0.1 eV. The transitions between bands are smeared by 0.1 eV, and their lifetimes, which would smooth peaks and dips, are left out.", "A reflectance is a flat surface's at normal incidence, and the colour is that of its mirror reflection in daylight. They and ε are means over polarisations. The film is free-standing and has that mean ε, and the sunlight is AM1.5G. The sphere is far smaller than the wavelength, and a value for a range is a mean over photon energy.", "r²SCAN puts the filled d bands of Cu too high, so any transitions from them begin too low, in a true metal by some tenths of an eV.", "The lowest plasmon is taken as the first energy at which ε₁ rises through zero with an ε₂ under 2, or under 5 if that zero is sharp. The strongest peak of energy loss can lie far higher. Over 8 eV ε₁ often grazes zero, so the plasmon can be many eV wide, and another zero could have counted. Its energy hasn't been tested against measurement."], "values": {"unscreened_plasma_energy_of_free_electrons_eV": 4.31, "least_unscreened_plasma_energy_over_polarisations_eV": 3.53, "polarisation_of_plasmon_and_onset": "across c", "lowest_plasmon_eV": 11.53, "interband_onset_eV": null, "reflectance_percent": {"450 nm": 59, "550 nm": 64, "633 nm": 70, "650 nm": 72}, "permittivity_at_633_nm": {"ε1": -13, "ε2": 15}, "interband_ε2": {"0.5 eV": 171, "0.75 eV": 69, "1 eV": 48, "1.25 eV": 35, "1.5 eV": 25, "2 eV": 14, "3 eV": 11, "5 eV": 6.1}, "plasmonic_quality_−ε1/ε2_at_633_nm": 0.91, "colour_CIELAB": {"L*": 85, "a*": 2, "b*": 6, "C*": 6}, "sunlight_absorbed_by_an_opaque_piece_percent": 27, "daylight_through_a_10_nm_film_percent": 29, "width_of_hyperbolic_range_eV": 0.0, "absorption_of_a_small_sphere_in_water_um2_per_um3": {"400 to 700 nm": 18, "700 to 1350 nm": 3.1}, "mean_interband_ε2_from_800_to_2500_nm": 57}, "structure": {"cell": {"a": 4.866, "c": 8.022}, "sites": [["Y", "1a", 0, 0, 0], ["Cu", "1b", "1/3", "2/3", 0.0656], ["Cu", "1b", "1/3", "2/3", 0.5654], ["Cu", "3d", 0.1652, 0.8348, 0.322], ["Cu", "3d", 0.5031, 0.4969, 0.8029], ["Zn", "1a", 0, 0, 0.6075], ["Zn", "1c", "2/3", "1/3", 0.174], ["Zn", "1c", "2/3", "1/3", 0.5131]], "relaxed_in": "r²SCAN", "starting_structure": "a calculated one from the Alexandria database"}, "ground_state": {"method": "r²SCAN", "program": "dft", "energy_above_hull_meV_per_atom": 99, "magnetic_order": "none"}, "notes_on_the_results": {"notes": ["The free electrons' plasma energy is 4.31 eV (4.6 across c and 3.5 along c). The plasmon is given for light polarised across c, where the crystal conducts best. With the transitions between bands, the lowest plasmon lies at 11.53 eV, where that polarisation's ε₁ rises through zero and ε₂, with the free electrons' part, is 1.3.", "For light polarised across c, the ε₂ of the transitions between bands is already over 1 at 0.3 eV, the lowest energy that is looked at, so no onset is given. A clear window, in which it stays under 1 just above the plasmon, is looked for only where the plasmon lies under 5 eV.", "At 633 nm, depending on the polarisation, it reflects 69% across c and 73% along c, a contrast of 4 points.", "The absorption of a small sphere of it in water has no strong, clear peak between 0.5 and 5 eV, but rises to 83 μm² per μm³ by 5 eV. The sphere's plasmon needs ε₁ near −3.5 and a small ε₂."]}, "run_times": {"this_property": ["r²SCAN single point with independent-particle optics (12 atoms, 450 k-points, 157 bands, k·p interpolation between the k-points): 4.0 min on 4 vCPUs (Intel Xeon)."]}}